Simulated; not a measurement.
{"formula": "VIr", "space_group": "Cmmm", "property": "relaxed structure and ground state", "method": {"name": "r²SCANh", "program": "dft", "in_general": "The crystal is relaxed with density functional theory in a plane-wave PAW code, using r²SCANh, a hybrid of r²SCAN with a tenth of exact exchange, with spin. DFT starts from a learned potential's guess (PET-MAD or PET-OMat) where that lies near the starting structure, and from the starting structure too where the guess goes far. A few collinear magnetic orders are tried wherever a moment survives, and the relaxation keeps the starting symmetry unless such an order lowers it. All this is at 0 K, for perfectly ordered crystals, without zero-point energy, spin–orbit coupling, a Hubbard U or long-range dispersion forces. Here r²SCAN relaxes each crystal first and searches its magnetic orders. r²SCANh then relaxes it again on a coarser k-mesh, and its energy is corrected to the usual mesh by the change that r²SCAN shows between the two. That leaves an error of about 2 meV per atom in an insulator, and up to 20 in a metal. Where both functionals give a crystal no moments and a gap of over 0.15 eV, and r²SCAN shows that the coarser mesh displaces its structure, that is corrected in the same way.", "caveats": ["In a magnetic alloy or element, r²SCANh has several states of the d orbitals, and one of lower symmetry may lie below this one. In our tests in HSE06 one did in four of eight such metals, by 0.04 to 0.21 eV per atom."]}, "notes": ["In a magnetic alloy or element, r²SCANh has several states of the d orbitals, and one of lower symmetry may lie below this one. In our tests in HSE06 one did in four of eight such metals, by 0.04 to 0.21 eV per atom.", "r²SCANh began from r²SCAN's result, and ran on a coarser k-mesh. Its energy is corrected to the usual mesh by the change that r²SCAN shows between the two, which in a metal leaves it uncertain by 5 to 20 meV per atom."], "structure": {"cell": {"a": 5.726, "b": 6.741, "c": 2.815}, "sites": [["V", "4g", 0.2057, 0, 0], ["Ir", "4j", 0, 0.2827, 0.5]], "relaxed_in": "r²SCANh", "starting_structure": "a measured one from the Crystallography Open Database", "before_relaxation": {"space_group": "Cmmm", "cell": {"a": 5.791, "b": 6.756, "c": 2.796}, "sites": [["V", "4g", 0.22, 0, 0], ["Ir", "4j", 0, 0.28, 0.5]]}}, "values": {"volume_Å3_per_atom": 13.58, "density_g_per_cm3": 14.87, "band_gap_eV": 0.0, "magnetic_order": "antiferromagnetic", "net_spin_moment_μB_per_formula_unit": 0.0, "largest_atomic_spin_moment_μB": 0.72}, "measured": ["Measured at an unlisted temperature: a = 5.791 Å, b = 6.756 Å and c = 2.796 Å (Giessen and Grant, Acta Crystallographica 18, 1080, 1965; COD 2310206). The relaxed volume is 0.7% smaller. In the measured cell, the relaxed fractional coordinates put every atom within 0.09 Å of its measured place."], "notes_on_the_results": {"notes": ["Relaxed VIr: space group Cmmm, 4 atoms in the primitive cell, 13.58 Å³ per atom, 14.87 g/cm³", "Neighbours: V has 3 V (1 at 2.36 and 2 at 2.81 Å) and 8 Ir (4 at 2.64 and 4 at 2.65 Å). Ir has 8 V (4 at 2.64 and 4 at 2.65 Å) and 5 Ir (2 at 2.81, 2 at 2.90 and 1 at 2.93 Å).", "Formation energy: −0.715 eV per atom, from bcc V (space group Im-3m) and fcc Ir (space group Fm-3m).", "Magnetism: undecided, since the lowest states are too close to rank with confidence. The results here are for one of them, which is antiferromagnetic, with no net moment. That doubt is from r²SCAN's search. Spins are opposed in all of the V–V pairs at 2.36 Å and in none at 2.81 Å. The spins form (110) layers 1.8 to 2.6 Å apart, two up and two down. The moments within atomic spheres, whose radii are about 0.4 of each atom's shortest bond and so grow with it, are V ±0.72 μB. This order is the lowest that a search in r²SCAN found from 13 collinear starts. In r²SCAN itself, the best order with opposed spins lies 1.2 meV per V below parallel spins.", "r²SCAN had relaxed the crystal to 13.59 Å³ per atom.", "Band gap (r²SCANh): none, so it is a metal."]}, "run_times": {"this_calculation": ["r²SCAN single point, 19 runs: from 4 s (4 atoms, 576 k-points, light settings) to 30 s (8 atoms, 288 k-points, spin-polarised, light settings) on 4 vCPUs (AMD EPYC), summing to 4.7 min.", "r²SCAN single point, 3 runs (8 atoms, spin-polarised): from 10 s (792 k-points) to 34 s (2,016 k-points) on 16 vCPUs (AMD EPYC), summing to 61 s.", "r²SCAN relaxation (4 atoms, 686 k-points, 7 steps): 11 s on 4 vCPUs (AMD EPYC).", "r²SCAN relaxation, 4 runs: from 11 s (4 atoms, 4,056 k-points, 6 steps) to 1.8 min (8 atoms, 2,016 k-points, spin-polarised, 7 steps) on 16 vCPUs, summing to 3.2 min.", "r²SCANh single point, 2 runs: 26 s (4 atoms, 432 k-points) and 11 min (8 atoms, 216 k-points, spin-polarised) on 16 vCPUs.", "r²SCANh relaxation, 2 runs: 3.5 min (4 atoms, 432 k-points, 6 steps) and 14 min (8 atoms, 216 k-points, spin-polarised, 7 steps) on 16 vCPUs.", "Together these used 9.1 vCPU-hours."]}}